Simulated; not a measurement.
{"formula": "FrZn4P3", "space_group": "P4/mmm", "property": "refractive index and optical absorption", "method": {"name": "r²SCAN by independent particles, moved to HSE06's gap, without excitons, local fields, phonons or spin–orbit coupling", "program": "dft", "known_error": "In our tests on 54 crystals with direct gaps over 1.2 eV, it missed the refractive index measured below the gap by 3% on average, while Abbe numbers were about a quarter too high, and absorption near the edge was often only half the measured."}, "notes": ["The remaining notes are on the crystal's structure and ground state.", "Rough estimates, from structures that learned potentials relaxed, put some other structures of this formula higher, and DFT didn't calculate them.", "Nearly all the compounds of Fr from which the hull is built are copies of like elements' compounds, so a missing competing phase is likelier than usual."], "caution": "Some of these results are doubtful; see the notes after them.", "structure": {"cell": {"a": 4.069, "c": 10.559}, "sites": [["Fr", "1a", 0, 0, 0], ["Zn", "4i", 0, 0.5, 0.3514], ["P", "1b", 0, 0, 0.5], ["P", "2h", 0.5, 0.5, 0.2316]], "relaxed_in": "r²SCAN", "starting_structure": "a guess, made by putting other elements into another crystal's structure, with its cell estimated from like compounds, by learned potentials and a fit to DFT's volumes"}, "values": {"refractive_index_at_long_wavelengths": 2.96, "electronic_permittivity": 8.79, "refractive_index_at_589_nm": 3.31, "refractive_index_at_589_nm_by_polarisation": {"across c": 3.35, "along c": 3.23}, "birefringence_at_long_wavelengths": 0.133, "birefringence_at_589_nm": 0.118, "abbe_number": null, "onset_of_direct_absorption_at_1_per_μm_eV": 2.14, "onset_above_band_gap_eV": 1.3, "onset_of_direct_absorption_at_10_per_μm_eV": 3.03, "direct_absorption_at_589_nm_per_μm": 0.85, "efficiency_of_an_ideal_solar_cell_0.5_μm_thick_by_direct_absorption_percent": 11.1}, "ground_state": {"method": "r²SCAN", "program": "dft", "energy_above_hull_meV_per_atom": 0, "magnetic_order": "none"}, "notes_on_the_results": {"notes": ["Every transition is moved up by 0.50 eV, which makes the least direct gap 0.85 eV, as in HSE06. That is also its band gap.", "The transition across r²SCAN's least direct gap, at Γ, is weak: its Kane energy 2|p|²/m is 0.07 eV, as a mean over polarisations (0.10 across c and 0.00 along c). That is summed over the 2 transitions within about 0.03 eV of the lowest. The first transition at that point whose mean Kane energy is 1 eV or more lies 1.21 eV higher.", "Direct absorption that is under 1 per μm, but can still matter in a thick piece, begins at the least direct gap of 0.85 eV.", "Some polarisation reaches 1 per μm at 2.11 eV, and at 2.27 eV all of them do, a spread of 0.15 eV. By axis, it is first reached at 2.27 eV across c and 2.11 eV along c.", "Up to 8 eV, the mean ε₂, smoothed by 0.1 eV, has peaks of 0.24 at 1.0 eV and 20 at 4.4 eV.", "Light of 589 nm lies above the direct gap, so the index there is the real part of a complex one, which we haven't tested and which can change fast with the wavelength. The mean index rises by 0.3432 from 656 to 486 nm, for an Abbe number of 6.7, which doesn't count, since the crystal absorbs at or near those wavelengths.", "Sunlight (AM1.5G) offers 52.4 mA/cm² above the band gap of 0.85 eV, of which a film 500 nm thick on a mirror, with no reflection at its front, absorbs 22.3. With only the radiative loss of a perfect absorber with that gap, a film's efficiency would be 11.1%. That is as uncertain as the absorption near the edge.", "The shift exceeds the gap that it corrects, so the strength of the absorption near the edge is uncertain.", "The onsets share the error of HSE06's gap. In our tests on 27 semiconductors to which it gave under 1 eV, HSE06 missed the measured gap by 0.2 eV on average.", "The remaining notes are on the crystal's structure and ground state.", "In r²SCAN, a gap as narrow as this crystal's is often half the real one, or less."]}, "run_times": {"this_property": ["HSE06 single point with band energies (8 atoms, 147 k-points, bands at 1 k-point): 21 s on 16 vCPUs (Intel Xeon).", "r²SCAN single point with independent-particle optics, 2 runs (8 atoms, 196 k-points): 24 s (1 k-point for the optics, 11 empty bands) and 3.5 min (34 empty bands, k·p interpolation between the k-points) on 4 vCPUs (Intel Xeon).", "Together these used 21 vCPU-minutes."]}}